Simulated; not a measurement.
{"formula": "SrLa2SnO", "space_group": "P4/mmm", "property": "electric field gradients and quadrupole couplings", "method": {"name": "r²SCAN+rVV10", "program": "dft", "known_error": "In our tests on 74 crystals, 83 quadrupole couplings of various elements lay typically 10% from the measured ones, and within 25% four times in five, though small ones can be far off."}, "notes": ["The gradients are for atoms at rest. Vzz is the tensor's principal value of largest size. A coupling is the size of eQVzz/h, for the isotope's tabulated quadrupole moment Q (Stone, IAEA, INDC(NDS)-0833, 2021).", "Spin–orbit coupling is left out, which can move the gradients at and beside Sn. In our tests it moved some heavy elements' by next to nothing, and Bi's in Bi₂Se₃ by over half."], "caution": "Some of these results are doubtful; see the notes after them.", "values": {"sites": {"Sr": {"Vzz_1e21_V_per_m2": -4.21, "asymmetry": 0.0, "isotope": "87Sr", "quadrupole_coupling_size_MHz": 31.0, "highest_NQR_line_MHz": 5.17}, "La": {"Vzz_1e21_V_per_m2": -13.5, "asymmetry": 0.31, "Vzz_axis": "at right angles to c (towards a neighbouring O)", "isotope": "139La", "quadrupole_coupling_size_MHz": 67.1, "highest_NQR_line_MHz": 14.2}, "Sn": {"Vzz_1e21_V_per_m2": null}, "O": {"Vzz_1e21_V_per_m2": 1.28, "asymmetry": 0.0, "isotope": "17O", "quadrupole_coupling_size_MHz": 0.795, "highest_NQR_line_MHz": 0.239}}}, "structure": {"cell": {"a": 5.035, "c": 5.105}, "sites": [["Sr", "1a", 0, 0, 0], ["La", "2e", 0, 0.5, 0.5], ["Sn", "1c", 0.5, 0.5, 0], ["O", "1b", 0, 0, 0.5]], "relaxed_in": "r²SCAN+rVV10", "starting_structure": "a calculated one from the Alexandria database"}, "ground_state": {"method": "r²SCAN+rVV10", "program": "dft", "energy_above_hull_meV_per_atom": 65, "magnetic_order": "none"}, "notes_on_the_results": {"notes": ["In 10²¹ V/m², Vzz comes out as −0.06 (asymmetry 0.00) at Sn. That isn't given as a value, since it changes much with the k-points.", "At Sr and O, a coarser mesh of k-points may change the gradient by up to a quarter, or by 0.04 × 10²¹ V/m² where it is small."]}, "run_times": {"this_property": ["r²SCAN+rVV10 single point with electric field gradients (5 atoms, 3,136 k-points): 10 s on 16 vCPUs (AMD EPYC).", "r²SCAN+rVV10 single point with electric field gradients (5 atoms, 1,458 k-points): 13 s on 4 vCPUs (AMD EPYC).", "Together these used 3.5 vCPU-minutes."]}}